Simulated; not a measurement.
{"formula": "Zn3P2S8", "space_group": "P-4n2", "property": "point defect", "of": {"defect": "Li on Zn's site", "site": ["Zn", "2a", 0, 0, 0]}, "method": {"name": "DD-RSH-CAM supercell at one k-point, with the atoms held where r²SCAN left them after a search in PBEsol, and corrected for its size", "program": "VASP 6.6.1, with our DFT code for the band gap and the permittivities, and pydefect 0.10.1 for the correction", "known_error": "Four deep acceptors' levels were 0.4 to 1.2 eV deeper than measured."}, "notes": ["VASP then ran DD-RSH-CAM on four of the defect's structures and on the perfect cell, with the atoms held. Those are the states that were stable in r²SCAN or might become so, and the hybrid hasn't tested any other charge. The valence-band top is the perfect cell's highest level, moved by r²SCAN's step from its k-point to the true top, and the gap of 4.1 eV is DD-RSH-CAM's by our DFT code. DD-RSH-CAM's share of exact exchange falls from 100% at short range to 19% at long range, which is the inverse of the crystal's electronic permittivity, and is half way between at 0.4 Å.", "The remaining notes are on the crystal's structure and ground state.", "The gap in r²SCAN is typically 20 to 30% too narrow, by our tests."], "caution": "Some of these results are doubtful; see the notes after them.", "values": {"stable_charges": null, "transition_levels": null}, "structure": {"cell": {"a": 7.833, "c": 9.096}, "sites": [["Zn", "2a", 0, 0, 0], ["Zn", "4h", 0, 0.5, 0.0154], ["P", "4f", 0.2423, 0.2577, 0.25], ["S", "8i", 0.0235, 0.7485, 0.8622], ["S", "8i", 0.0312, 0.237, 0.3749]], "relaxed_in": "r²SCAN", "starting_structure": "a measured one from the Crystallography Open Database"}, "ground_state": {"method": "r²SCAN", "program": "our DFT code", "energy_above_hull_meV_per_atom": 0, "magnetic_order": "none"}, "notes_on_the_results": {"notes": ["Charges from +3 to −1 were calculated, in a supercell of 52 atoms whose images lie 11.1 Å apart. There, at one mean-value k-point, away from Γ, VASP relaxed 20 defect structures with PBEsol, and then, with r²SCAN, the best at each charge that the defect held. A relaxation stops, often at its first step in the second functional, once it is predicted to gain under 4 meV more in the first or 8 meV in the second, and that gain is counted. One that runs out of steps may have up to 50 meV left. The size correction (after Kumagai and Oba) uses a static permittivity of 8.0 to 9.2 by axis. Of two sites it is on the one that is lowest at a charge of −1, by 0.20 eV in PBEsol. Its other charges were started only there, and on another site its levels may differ.", "Its levels in DD-RSH-CAM aren't settled, since not every run finished soundly.", "Counting from the valence-band top, the study from r²SCAN's energies, in HSE06's gap of 3.5 eV, has (0/−1) at 0.64 eV. That puts (0/−1) 2.82 eV below HSE06's conduction-band bottom. That study's energy at a charge of 0 isn't plain r²SCAN's, whose self-interaction tends to spread a carrier. The trapped hole's energy is taken from its orbital, as calculated in the same structure without that carrier.", "These further numbers aren't settled. By DD-RSH-CAM's own states, at +1, 0 and −1, (+1/0) lies 0.31 eV above the valence-band top, and (0/−1) lies 0.64 eV above the valence-band top."]}, "run_times": {"this_property": ["Our DFT code, r²SCAN DFPT permittivity and Born charges with their ground state (26 atoms, 36 k-points, further k-points of its own for the field's response): 21 s on 16 vCPUs (AMD EPYC).", "Our DFT code, RPA@r²SCAN dielectric matrix at one q-point with its ground state (26 atoms, 1 k-point, 2,328 empty bands, 100 eV screening cutoff): 56 s on 16 vCPUs (AMD EPYC).", "Our DFT code, DD-RSH-CAM single point (26 atoms, 3×3×3 k-mesh): 1.8 min on 16 vCPUs (AMD EPYC).", "Our DFT code, DD-RSH-CAM's screened stand-in single point with band energies (26 atoms, 3×3×3 k-mesh, bands at 1 k-point): 3.4 min on 16 vCPUs (AMD EPYC).", "Our DFT code, r²SCAN single point (26 atoms, 3×3×3 k-mesh): 17 s on 4 vCPUs (AMD EPYC).", "Our DFT code, HSE06 single point with band energies (26 atoms, 3×3×3 k-mesh, bands at 1 k-point): 2.6 min on 16 vCPUs (AMD EPYC).", "Our DFT code, r²SCAN single point with band energies (26 atoms, 32 k-points, bands at 4 k-points): 17 s on 4 vCPUs (AMD EPYC).", "Our DFT code, r²SCAN DFPT Γ-point phonons, permittivity and Born charges with their ground state (26 atoms, 36 k-points, further k-points of its own for the field's response): 1.7 min on 16 vCPUs (AMD EPYC).", "pydefect, finite-size charge corrections, 29 runs: 2 to 4 s each on 4 vCPUs, summing to 65 s.", "Its runs, timed or not, include those on the perfect crystal, and the semilocal search for the defect's structures."]}}